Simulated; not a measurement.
{"formula": "Tl2AgNbS4", "space_group": "Fddd", "property": "effective masses", "method": {"name": "r²SCAN+rVV10 without spin–orbit coupling or phonons, as the bare bands' conductivity masses, averaged over each edge's carriers at 300 K", "program": "The DFT code and BoltzTraP2 26.3.1", "known_error": "In our tests against HSE06 with spin–orbit coupling, r²SCAN's mean masses were 8% off for the electrons of 12 semiconductors and 13% off for the holes of nine, which were mostly too light."}, "notes": ["A carrier's mass is the harmonic mean over directions.", "The distance to the next band is the least at one k-point, among the states within 0.1 eV of the edge.", "Spin–orbit coupling on its heavy atoms can change the masses markedly.", "Coordinates of k are in the reciprocal axes of the conventional cell.", "The remaining notes are on the crystal's structure and ground state.", "r²SCAN+rVV10 puts Cu's and Ag's filled d levels too high, so such a compound's gap is typically 0.6 to 1.1 eV too narrow, and can close."], "values": {"electron_mass_mₑ": 1.1, "electron_masses_by_direction_mₑ": {"along a": 0.95, "along c": 1.0, "along b": 1.3}, "electron_density_of_states_mass_mₑ": 1.6, "effective_density_of_conduction_states_at_300_K_per_cm3": 5.1e+19, "conduction_bottom_at": "near k = (0.2, 0, 0)", "distance_to_the_next_conduction_band_eV": 0.1, "hole_mass_mₑ": 0.86, "hole_masses_by_direction_mₑ": {"along b": 0.69, "along a": 0.83, "along c": 1.2}, "hole_density_of_states_mass_mₑ": 1.4, "effective_density_of_valence_states_at_300_K_per_cm3": 4.2e+19, "valence_top_at": "near k = (0.27, 0, 0)", "distance_to_the_next_valence_band_eV": 0.0}, "structure": {"origin_choice": 2, "cell": {"a": 5.909, "b": 13.043, "c": 22.056}, "sites": [["Tl", "16g", 0.125, 0.125, 0.4464], ["Ag", "8a", 0.125, 0.125, 0.125], ["Nb", "8b", 0.125, 0.125, 0.625], ["S", "32h", 0.0884, 0.2715, 0.9363]], "relaxed_in": "r²SCAN+rVV10", "starting_structure": "a calculated one, made by putting other elements into a structure from the Materials Project or the Crystallography Open Database and relaxing it with the learned potential PET-OMat"}, "ground_state": {"method": "r²SCAN+rVV10", "program": "dft", "energy_above_hull_meV_per_atom": 11, "magnetic_order": "none"}, "notes_on_the_results": {"notes": ["The remaining notes are on the crystal's structure and ground state.", "The crystal lies 11 meV per atom above another structure of this formula, one built by analogy with a form of Tl₂AgTaS₄, in space group P2_1/c."]}, "run_times": {"this_property": ["r²SCAN+rVV10 single point with band energies, 6 runs (16 atoms, 20 k-points): from 7 s (bands at 78 k-points) to 31 s (bands at 253 k-points) on 16 vCPUs, summing to 1.7 min.", "r²SCAN+rVV10 single point with band energies (16 atoms, 20 k-points, bands at 1 k-point): 22 s on 4 vCPUs (Intel Xeon).", "BoltzTraP2, band interpolation and Boltzmann transport (16 atoms, 8 bands, 568 irreducible k-points): 20 s on 4 vCPUs (AMD EPYC).", "Together these used 31 vCPU-minutes."]}}